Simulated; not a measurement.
{"formula": "Ba3Cr2MoO9", "space_group": "P6_3/mmc", "property": "Bader charges", "method": {"name": "r²SCAN+U (U = 1 eV on Cr and 2.7 eV on Mo), with Bader's analysis of the density", "program": "our DFT code", "known_error": "In our tests on over 100 crystals, our DFT code's and VASP's mean charges of an element differed by 0.01 e in the median, and by about 0.3 e at most, in perchlorates, where our DFT code's match a calculation with all the electrons."}, "notes": ["A Bader charge is not an oxidation state: in a salt it's usually smaller, and in an alloy it also counts how the atoms share the space.", "Our own script averages the atoms' charges, and gives any maximum of the density on a bond between two like atoms of a non-metal or metalloid to those atoms.", "The remaining notes are on the crystal's structure and ground state.", "In our tests on oxides, the gap in r²SCAN with a U missed measured ones by 0.5 eV on average, and was about as often too wide as too narrow.", "r²SCAN+U can choose the wrong magnetic order, or give one to a crystal that really has none."], "structure": {"cell": {"a": 5.702, "c": 13.991}, "sites": [["Ba", "2b", 0, 0, 0.25], ["Ba", "4f", "1/3", "2/3", 0.1007], ["Cr", "4f", "1/3", "2/3", 0.6597], ["Mo", "2a", 0, 0, 0], ["O", "6h", 0.5162, 0.0324, 0.25], ["O", "12k", 0.1608, 0.3216, 0.5783]], "relaxed_in": "r²SCAN+U (U = 1 eV on Cr and 2.7 eV on Mo)", "starting_structure": "a calculated one from the Materials Project"}, "values": {"mean_charges_e": {"Ba": 1.6, "Cr": 1.83, "Mo": 2.84, "O": -1.26}, "mean_basin_volumes_Å3": {"Ba": 21.1, "Cr": 7.6, "Mo": 8.4, "O": 12.2}}, "ground_state": {"method": "r²SCAN+U", "program": "our DFT code", "energy_above_hull_meV_per_atom": 0, "magnetic_order": "antiferromagnetic"}, "run_times": {"this_property": ["Our DFT code, r²SCAN+U single point with Bader charges (60 atoms, 48 k-points, spin-polarised): 85 s on 16 vCPUs (AMD EPYC)."]}}